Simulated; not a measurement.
{"formula": "Sr2RhTiO6", "space_group": "Fm-3m", "property": "plasma frequency and Fermi velocity", "method": {"name": "r²SCAN", "program": "The DFT code and BoltzTraP2 26.3.1", "known_error": "In our tests on 28 metals, its plasma frequencies missed the measured ones by 13% in the median and were mostly too high, most of all in the magnets Fe and FeSn, at 1.7 and 2.6 times the measured."}, "notes": ["BoltzTraP2 interpolated the bands from 165 irreducible k-points. The sums over the Fermi surface are at 300 K, without spin–orbit coupling. The plasma frequency is Drude's, unscreened. All electrons are taken to have one mean free path λ, which isn't calculated. Correlations that make electrons heavier are left out.", "These are the figures of the magnetic order that is given, and can change much with that order.", "The remaining notes are on the crystal's structure and ground state.", "Without a U, r²SCAN can turn an insulating oxide or halide with moments into a metal.", "r²SCAN can give a metal moments that are too large, or that the real one lacks, and can choose the wrong order."], "caution": "The crystal's structure or ground state is in some doubt; see the notes after the results.", "values": {"plasma_frequency_eV": 2.24, "rms_fermi_velocity_1e5_m_per_s": 2.93, "resistivity_times_mean_free_path_1e-16_ohm_m2": 29.2, "spin_polarisation_of_current_percent": -100}, "structure": {"cell": {"a": 7.82}, "sites": [["Sr", "8c", 0.25, 0.25, 0.25], ["Rh", "4a", 0, 0, 0], ["Ti", "4b", 0.5, 0.5, 0.5], ["O", "24e", 0.2521, 0, 0]], "relaxed_in": "r²SCAN", "starting_structure": "a calculated one from the Alexandria database"}, "ground_state": {"method": "r²SCAN", "program": "dft", "energy_above_hull_meV_per_atom": 0, "magnetic_order": "ferromagnetic"}, "notes_on_the_results": {"notes": ["The mean plasma frequency is 0.04 eV for the majority spin and 2.24 eV for the minority spin, which add in squares. In these sums the two spins have 0.00 and 0.27 states per eV and atom. With one relaxation time, the current's spin polarisation is 100%, in favour of the minority spin.", "The remaining notes are on the crystal's structure and ground state.", "The Rh ions lie on a symmetry axis and, by a rough count from the net moment, may have their d level partly filled. Uniform strains that split it led to no clearly lower state, but no run started from a Jahn–Teller distortion that alternates from ion to ion. So r²SCAN could have missed a gap that needs such a distortion, or an order of the orbitals or charges.", "The ground state leaves out spin–orbit coupling, which is strong on Rh, and can change or remove the moments, and with them the order and any gap."]}, "run_times": {"this_property": ["r²SCAN single point with band energies, 5 runs (10 atoms, 1,024 k-points, spin-polarised): from 8 s (bands at 165 k-points) to 17 s (bands at 320 k-points) on 16 vCPUs (AMD EPYC), summing to 57 s.", "BoltzTraP2, band interpolation and Boltzmann transport, 3 runs (10 atoms, 5 bands): from 3 s (72 irreducible k-points) to 4 s (165 irreducible k-points) on 4 vCPUs (Intel Xeon), summing to 11 s.", "Together these used 16 vCPU-minutes."]}}